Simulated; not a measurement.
{"formula": "Nb2Pd3Se8", "space_group": "Pbam", "property": "point defect", "of": {"defect": "Se vacancy", "site": ["Se", "4h", 0.0672, 0.3756, 0.5]}, "method": {"name": "r²SCAN supercell at one k-point, searched from several starting structures in PBEsol, corrected for its size, and set against HSE06's band edges", "program": "VASP 6.6.1, with our DFT code for the band edges and the permittivity, and pydefect 0.10.1 for the correction", "known_error": "Seven anion vacancies' levels were 0.6 eV from measured ones on average; formation energies were 0.5 eV off for Schottky and Frenkel pairs, nearly all in halides, and a like calculation of neutral oxygen vacancies was 0.8 eV off."}, "caution": "Some of these results are doubtful; see the notes after them.", "structure": {"cell": {"a": 11.029, "b": 15.384, "c": 3.592}, "sites": [["Pd", "2a", 0, 0, 0], ["Pd", "4g", 0.1398, 0.2776, 0], ["Nb", "4h", 0.2, 0.8776, 0.5], ["Se", "4g", 0.0316, 0.8427, 0], ["Se", "4g", 0.2227, 0.0011, 0], ["Se", "4h", 0.0672, 0.3756, 0.5], ["Se", "4h", 0.2341, 0.7131, 0.5]], "relaxed_in": "r²SCAN", "starting_structure": "a calculated one from the Materials Project"}, "values": {"host_band_gap_eV": 1.01, "stable_charges": [1, 0], "transition_levels": [{"charges": "+1/0", "above_valence_band_eV": 0.32, "below_conduction_band_eV": 0.69}], "formation_energy_with_fermi_level_at_valence_band_top_eV": {"+2": 1.46, "+1": 1.01, "0": 1.33, "-1": 2.51, "-2": 3.85}, "formation_energy_with_fermi_level_in_mid_gap_eV": 1.33, "growth_for_these_energies": {"favours_the_defect": "most", "chemical_potentials_from_elements_at_0_K_eV": {"Se": -0.74}, "in_equilibrium_with": ["solid NbPd₈ from OQMD", "solid NbSe₂ from the Materials Project"]}, "opposite_growth": {"chemical_potentials_from_elements_at_0_K_eV": {"Se": -0.01}, "in_equilibrium_with": ["solid Nb₂Se₉ from the Materials Project", "solid PdSe₂ from the Materials Project"], "adds_to_formation_energy_eV": 0.73}, "unpaired_electrons": {"+1": 1, "0": 0}, "capture_of_a_carrier": {"charge_before": 1, "captures": "electron", "zero_phonon_line_eV": 0.69, "relaxation_energy_eV": 0.08, "mean_phonon_energy_meV": null, "huang_rhys_factor": null, "classical_barrier_to_nonradiative_capture_eV": null, "emission_peak_if_radiative_eV": 0.61, "emission_width_at_300_K_eV": 0.15}}, "ground_state": {"method": "r²SCAN", "program": "our DFT code", "energy_above_hull_meV_per_atom": 0, "magnetic_order": "none"}, "notes_on_the_results": {"notes": ["Charges from +2 to −2 were calculated, in a supercell of 78 atoms whose images lie 10.8 Å apart. There, at one mean-value k-point, away from Γ, VASP relaxed eleven defect structures with PBEsol, and then, with r²SCAN, the best at each charge that the defect held. A relaxation stops, often at its first step in the second functional, once it is predicted to gain under 4 meV more in the first or 8 meV in the second, and that gain is counted. One that runs out of steps may have up to 50 meV left. The size correction (after Kumagai and Oba) uses a static permittivity of 12.9 to 19.2 by axis. Of three sites it is on the one that is lowest at a charge of +2, by 0.13 and 0.79 eV in PBEsol. Its other charges were started only there, and on another site its levels may differ. Of the four sites that Se has, only three were calculated.", "Aligned by the mean electrostatic potential, HSE06's valence-band top lies 0.25 eV below r²SCAN's, and its conduction-band bottom 0.05 eV above r²SCAN's, whose gap is 0.70 eV with the supercell's settings. Unless it is said below, a deep level stays put while those edges move, so its depth changes by that edge's shift.", "No negative state was found to be stable in the gap (though the crossing (0/−1) lies only 0.18 eV inside the conduction band).", "At a charge of +1, with one unpaired electron and 60% of the atoms' spin on two Pd, one Nb and two Se, its 2 nearest Pd (at first 2.48 Å away) move by under 0.05 Å on average, and its nearest Nb (at first 2.57 Å away) moves about 0.15 Å outwards. At a charge of 0, its 2 nearest Pd (at first 2.48 Å away) move by under 0.05 Å on average, and its nearest Nb (at first 2.57 Å away) moves about 0.1 Å outwards.", "At a charge of +1 the defect can capture an electron from the conduction-band bottom, which frees 0.69 eV. The atoms then move, by 1.8 amu^½ Å in mass-weighted distance, and give 0.08 eV to phonons, so the emission peaks at 0.61 eV. They relax too little within the cell for the phonons' energy to be told from noise, but by a classical estimate the band is 0.15 eV wide at half its height at 300 K. As it came, that energy is 18 meV, for a Huang–Rhys factor of 4.2, which is only for information. The two states' parabolas cross 1.2 eV up, which is the classical barrier to capture without light. Any error in HSE06's gap passes into these energies. With so little relaxation the barrier can't be told from noise either. In our tests in GaN, this method's emission peaks were 0.15 to 0.9 eV too low.", "At a charge of +2, −1 and −2, where it isn't stable, the last carriers may be the band's own, which only so small a cell holds near the defect.", "The remaining notes are on the crystal's structure and ground state.", "At its size, the gap in r²SCAN is typically 20 to 40% too narrow, by our tests, and can be under half the real one."]}, "run_times": {"this_property": ["Our DFT code, r²SCAN single point (26 atoms, 20 k-points): 37 s on 4 vCPUs (Intel Xeon).", "Our DFT code, HSE06 single point with band energies (26 atoms, 24 k-points, bands at 4 k-points): 7.4 min on 32 vCPUs (Intel Xeon).", "Our DFT code, HSE06 single point (26 atoms, 24 k-points): 7.0 min on 32 vCPUs (Intel Xeon).", "Our DFT code, r²SCAN single point with band energies (26 atoms, 32 k-points, bands at 4 k-points): 84 s on 4 vCPUs (Intel Xeon).", "Our DFT code, r²SCAN DFPT Γ-point phonons, permittivity and Born charges with their ground state (26 atoms, 72 k-points, further k-points of its own for the field's response): 11 min on 16 vCPUs (Intel Xeon).", "pydefect, finite-size charge corrections, 14 runs: 2 to 3 s each on 4 vCPUs, summing to 36 s.", "Its runs, timed or not, include those on the perfect crystal, and any on an element, but not those behind its hull of competing phases."]}}